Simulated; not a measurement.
{"formula": "CaMg(AsO4)F", "space_group": "C2/c", "property": "infrared spectrum", "method": {"name": "r²SCAN, from the harmonic vibrations at Γ and the Born charges", "program": "dft", "known_error": "In our tests of r²SCAN on 200 measured infrared and Raman lines of 41 crystals, half of the frequencies were within 1.6% and nine in ten within 7%, soft ones worst, but no intensity was compared with a measurement."}, "notes": ["By symmetry, the optical modes are 9Ag + 12Bg, seen in Raman spectra alone; and 11Au + 13Bu, seen in infrared spectra alone.", "Only a few kinds of bond are examined in naming a mode's motion, so it may also stretch others.", "The lines are at their harmonic, transverse frequencies. Stability away from Γ wasn't calculated. Intensities are areas, averaged over directions and for a mole of the formula as it's written. A relative one has the largest as 100, and is null where symmetry forbids the line. Brackets give the direction of the field that is absorbed. Only the main shares of the kinetic energy are given.", "The remaining notes are on the crystal's structure and ground state.", "The gap in r²SCAN is typically 20 to 30% too narrow, by our tests."], "structure": {"cell": {"a": 6.698, "b": 8.944, "c": 7.066, "beta": 113.42}, "sites": [["Ca", "4e", 0, 0.3322, 0.25], ["Mg", "4a", 0, 0, 0], ["As", "4e", 0, 0.6787, 0.25], ["O", "8f", 0.1133, 0.2152, 0.6203], ["O", "8f", 0.179, 0.438, 0.9231], ["F", "4e", 0, 0.0818, 0.25]], "relaxed_in": "r²SCAN", "starting_structure": "a calculated one from the Materials Project"}, "values": {"infrared_active_lines": 24, "strongest_line_cm-1": 799, "its_intensity_km_per_mol": 538, "total_intensity_km_per_mol": 3806, "highest_polar_longitudinal_frequency_cm-1": 893, "lines": [{"frequency_cm-1": 54, "symmetry": "Bg", "relative_intensity": null, "raman_active": true, "kinetic_energy": "Ca 61%, O 31%"}, {"frequency_cm-1": 97, "symmetry": "Bu (⊥ b)", "relative_intensity": 33, "raman_active": false, "kinetic_energy": "Ca 75%"}, {"frequency_cm-1": 118, "symmetry": "Bg", "relative_intensity": null, "raman_active": true, "kinetic_energy": "As 37%, F 26%, O 22%", "motion": "shifts AsO₄ groups"}, {"frequency_cm-1": 120, "symmetry": "Ag", "relative_intensity": null, "raman_active": true, "kinetic_energy": "As 44%, O 39%", "motion": "shifts AsO₄ groups"}, {"frequency_cm-1": 147, "symmetry": "Au (∥ b)", "relative_intensity": 2, "raman_active": false, "kinetic_energy": "O 69%", "motion": "turns AsO₄ groups"}, {"frequency_cm-1": 152, "symmetry": "Bg", "relative_intensity": null, "raman_active": true, "kinetic_energy": "O 43%, Ca 34%, As 21%"}, {"frequency_cm-1": 162, "symmetry": "Bu (⊥ b)", "relative_intensity": 7, "raman_active": false, "kinetic_energy": "O 58%, Ca 23%", "motion": "turns AsO₄ groups"}, {"frequency_cm-1": 185, "symmetry": "Bg", "relative_intensity": null, "raman_active": true, "kinetic_energy": "O 57%, As 26%, Ca 16%"}, {"frequency_cm-1": 190, "symmetry": "Bu (⊥ b)", "relative_intensity": 19, "raman_active": false, "kinetic_energy": "F 70%"}, {"frequency_cm-1": 216, "symmetry": "Bg", "relative_intensity": null, "raman_active": true, "kinetic_energy": "F 67%, As 22%"}, {"frequency_cm-1": 219, "symmetry": "Bu (⊥ b)", "relative_intensity": 3, "raman_active": false, "kinetic_energy": "O 31%, As 19%, Ca 18%"}, {"frequency_cm-1": 232, "symmetry": "Bu (⊥ b)", "relative_intensity": 13, "raman_active": false, "kinetic_energy": "O 26%, Mg 25%, F 17%"}, {"frequency_cm-1": 240, "symmetry": "Bg", "relative_intensity": null, "raman_active": true, "kinetic_energy": "Ca 64%, As 22%"}, {"frequency_cm-1": 243, "symmetry": "Ag", "relative_intensity": null, "raman_active": true, "kinetic_energy": "Ca 41%, O 27%, As 17%"}, {"frequency_cm-1": 244, "symmetry": "Au (∥ b)", "relative_intensity": 6, "raman_active": false, "kinetic_energy": "Ca 37%, O 31%, As 17%"}, {"frequency_cm-1": 260, "symmetry": "Ag", "relative_intensity": null, "raman_active": true, "kinetic_energy": "O 72%, Ca 23%", "motion": "turns AsO₄ groups"}, {"frequency_cm-1": 264, "symmetry": "Bg", "relative_intensity": null, "raman_active": true, "kinetic_energy": "O 95%", "motion": "turns AsO₄ groups"}, {"frequency_cm-1": 282, "symmetry": "Bu (⊥ b)", "relative_intensity": 24, "raman_active": false, "kinetic_energy": "Mg 60%, O 21%"}, {"frequency_cm-1": 289, "symmetry": "Bu (⊥ b)", "relative_intensity": 1, "raman_active": false, "kinetic_energy": "O 74%, Mg 18%", "motion": "turns AsO₄ groups"}, {"frequency_cm-1": 293, "symmetry": "Au (∥ b)", "relative_intensity": 62, "raman_active": false, "kinetic_energy": "Mg 66%, O 33%"}, {"frequency_cm-1": 319, "symmetry": "Au (∥ b)", "relative_intensity": 11, "raman_active": false, "kinetic_energy": "Mg 85%"}, {"frequency_cm-1": 329, "symmetry": "Ag", "relative_intensity": null, "raman_active": true, "kinetic_energy": "O 69%, F 23%", "motion": "bends AsO₄ groups"}, {"frequency_cm-1": 329, "symmetry": "Bu (⊥ b)", "relative_intensity": 73, "raman_active": false, "kinetic_energy": "Mg 74%, O 20%"}, {"frequency_cm-1": 337, "symmetry": "Au (∥ b)", "relative_intensity": 47, "raman_active": false, "kinetic_energy": "F 42%, Ca 33%"}, {"frequency_cm-1": 363, "symmetry": "Ag", "relative_intensity": null, "raman_active": true, "kinetic_energy": "O 71%, F 22%", "motion": "bends AsO₄ groups"}, {"frequency_cm-1": 388, "symmetry": "Au (∥ b)", "relative_intensity": 17, "raman_active": false, "kinetic_energy": "O 83%", "motion": "bends AsO₄ groups"}, {"frequency_cm-1": 388, "symmetry": "Ag", "relative_intensity": null, "raman_active": true, "kinetic_energy": "O 69%, F 27%", "motion": "bends AsO₄ groups"}, {"frequency_cm-1": 402, "symmetry": "Bu (⊥ b)", "relative_intensity": 41, "raman_active": false, "kinetic_energy": "O 69%, As 17%", "motion": "bends AsO₄ groups"}, {"frequency_cm-1": 410, "symmetry": "Au (∥ b)", "relative_intensity": 1, "raman_active": false, "kinetic_energy": "O 87%", "motion": "bends AsO₄ groups"}, {"frequency_cm-1": 435, "symmetry": "Bg", "relative_intensity": null, "raman_active": true, "kinetic_energy": "O 65%, F 27%", "motion": "bends AsO₄ groups"}, {"frequency_cm-1": 441, "symmetry": "Au (∥ b)", "relative_intensity": 8, "raman_active": false, "kinetic_energy": "O 56%, Mg 18%, As 16%", "motion": "bends AsO₄ groups"}, {"frequency_cm-1": 447, "symmetry": "Bu (⊥ b)", "relative_intensity": 26, "raman_active": false, "kinetic_energy": "O 62%, As 19%", "motion": "bends AsO₄ groups"}, {"frequency_cm-1": 457, "symmetry": "Bg", "relative_intensity": null, "raman_active": true, "kinetic_energy": "O 72%, As 19%", "motion": "bends AsO₄ groups"}, {"frequency_cm-1": 462, "symmetry": "Ag", "relative_intensity": null, "raman_active": true, "kinetic_energy": "O 74%, As 17%", "motion": "bends AsO₄ groups"}, {"frequency_cm-1": 498, "symmetry": "Bg", "relative_intensity": null, "raman_active": true, "kinetic_energy": "F 68%, O 30%", "motion": "stretches Mg–F"}, {"frequency_cm-1": 521, "symmetry": "Au (∥ b)", "relative_intensity": 11, "raman_active": false, "kinetic_energy": "Mg 80%", "motion": "stretches Mg–F"}, {"frequency_cm-1": 593, "symmetry": "Bu (⊥ b)", "relative_intensity": 39, "raman_active": false, "kinetic_energy": "F 58%, Mg 41%", "motion": "stretches Mg–F"}, {"frequency_cm-1": 799, "symmetry": "Bu (⊥ b)", "relative_intensity": 100, "raman_active": false, "kinetic_energy": "O 80%, As 20%", "motion": "stretches As–O antisymmetrically"}, {"frequency_cm-1": 803, "symmetry": "Bg", "relative_intensity": null, "raman_active": true, "kinetic_energy": "O 81%, As 19%", "motion": "stretches As–O antisymmetrically"}, {"frequency_cm-1": 807, "symmetry": "Au (∥ b)", "relative_intensity": 70, "raman_active": false, "kinetic_energy": "O 85%", "motion": "stretches As–O"}, {"frequency_cm-1": 814, "symmetry": "Ag", "relative_intensity": null, "raman_active": true, "kinetic_energy": "O 83%, As 17%", "motion": "stretches As–O antisymmetrically"}, {"frequency_cm-1": 837, "symmetry": "Bu (⊥ b)", "relative_intensity": 72, "raman_active": false, "kinetic_energy": "O 82%, As 17%", "motion": "stretches As–O antisymmetrically"}, {"frequency_cm-1": 844, "symmetry": "Ag", "relative_intensity": null, "raman_active": true, "kinetic_energy": "O 97%", "motion": "stretches As–O"}, {"frequency_cm-1": 853, "symmetry": "Au (∥ b)", "relative_intensity": 21, "raman_active": false, "kinetic_energy": "O 94%", "motion": "stretches As–O"}, {"frequency_cm-1": 863, "symmetry": "Bg", "relative_intensity": null, "raman_active": true, "kinetic_energy": "O 79%, As 19%", "motion": "stretches As–O antisymmetrically"}]}, "ground_state": {"method": "r²SCAN", "program": "dft", "energy_above_hull_meV_per_atom": 0, "magnetic_order": "none"}, "notes_on_the_results": {"notes": ["The Born charges, as means over directions and each element's atoms, are 2.44 for Ca, 2.20 for Mg, 3.21 for As, −1.66 for O and −1.22 for F. A line's dipole needn't follow from the mean Born charges, since their principal values run from −2.32 to −1.23 for O.", "The remaining notes are on the crystal's structure and ground state.", "The crystal's relaxation began in space group Cc with 16 atoms in the primitive cell, and ended within 0.03 Å of the higher symmetry of space group C2/c."]}, "run_times": {"this_property": ["r²SCAN DFPT Γ-point phonons, permittivity and Born charges with their ground state (16 atoms, 48 k-points, further k-points of its own for the field's response): 34 s on 16 vCPUs (AMD EPYC)."]}}